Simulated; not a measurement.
{"formula": "MgGa2Br4", "space_group": "C2/m", "property": "effective masses", "method": {"name": "r²SCAN+rVV10 without spin–orbit coupling or phonons, as the bare bands' conductivity masses, averaged over each edge's carriers at 300 K", "program": "The DFT code and BoltzTraP2 26.3.1", "known_error": "In our tests against HSE06 with spin–orbit coupling, r²SCAN's mean masses were 8% off for the electrons of 12 semiconductors and 13% off for the holes of nine, which were mostly too light."}, "notes": ["The layers lie in the bc plane.", "A carrier's mass is the harmonic mean over directions.", "The distance to the next band is the least at one k-point, among the states within 0.1 eV of the edge.", "Coordinates of k are in the reciprocal axes of the conventional cell.", "The remaining notes are on the crystal's structure and ground state.", "The gap of a halide in r²SCAN+rVV10 is typically 25 to 35% too narrow, by our tests."], "structure": {"cell": {"a": 13.571, "b": 3.926, "c": 9.222, "beta": 127.44}, "sites": [["Mg", "2a", 0, 0, 0], ["Ga", "4i", 0.427, 0, 0.305], ["Br", "4i", 0.09, 0, 0.3474], ["Br", "4i", 0.3415, 0, 0.9331]], "relaxed_in": "r²SCAN+rVV10", "starting_structure": "a calculated one from the Alexandria database"}, "values": {"electron_mass_mₑ": 1.0, "electron_masses_by_direction_mₑ": {"at 16° from a": 0.78, "along b": 0.87, "at 16° from the normal to the ab plane": 1.8}, "electron_mass_within_layers_mₑ": 0.92, "electron_density_of_states_mass_mₑ": 2.3, "effective_density_of_conduction_states_at_300_K_per_cm3": 8.8e+19, "conduction_bottom_at": "near k = (0.54, 0, −0.61)", "distance_to_the_next_conduction_band_eV": 0.21, "hole_mass_mₑ": 2.0, "hole_masses_by_direction_mₑ": {"at 19° from c": 1.3, "at 19° from the normal to the bc plane": 2.3, "along b": 3.9}, "hole_mass_within_layers_mₑ": 2.0, "hole_density_of_states_mass_mₑ": 3.0, "effective_density_of_valence_states_at_300_K_per_cm3": 1.3e+20, "valence_top_at": "near k = (0, 0.11, 0)", "distance_to_the_next_valence_band_eV": 0.78}, "ground_state": {"method": "r²SCAN+rVV10", "program": "dft", "energy_above_hull_meV_per_atom": 88, "magnetic_order": "none"}, "run_times": {"this_property": ["r²SCAN+rVV10 single point with band energies, 2 runs (7 atoms, 60 k-points): 11 s (bands at 2 k-points) and 15 s (bands at 85 k-points) on 4 vCPUs (Intel Xeon).", "r²SCAN+rVV10 single point with band energies, 4 runs (7 atoms, 60 k-points): from 6 s (bands at 252 k-points) to 12 s (bands at 320 k-points) on 16 vCPUs, summing to 37 s.", "BoltzTraP2, band interpolation and Boltzmann transport (7 atoms, 3 bands, 577 irreducible k-points): 6 s on 4 vCPUs (AMD EPYC).", "Together these used 12 vCPU-minutes."]}}